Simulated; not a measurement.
{"formula": "Ta2Co2AlSb", "space_group": "I-42d", "property": "band gap under pressure", "method": {"name": "r²SCAN, from cells of slightly less and more volume with the shape and atoms relaxed, at 0 K", "program": "dft", "known_error": "In our tests of r²SCAN on nine mostly stiff crystals without moments, the gap's dE/d ln V was on average 1.0 eV from the measured one and its dE/dP 7 meV per GPa, though a soft crystal's error per GPa can be many times that."}, "notes": ["The slopes leave out spin–orbit coupling, which can change them.", "The remaining notes are on the crystal's structure and ground state.", "r²SCAN puts the magnetic metals Cr, Fe and Co too low in energy beside many of their compounds, so one that has been made can seem unstable, most of all where that element is among its competing phases.", "In an intermetallic compound, boride, carbide or silicide of a transition metal, the gap in r²SCAN can be too wide as well as too narrow."], "caution": "Some of these results are doubtful; see the notes after them.", "structure": {"cell": {"a": 5.818, "c": 11.63}, "sites": [["Ta", "8c", 0, 0, 0.2434], ["Co", "8d", 0.2466, 0.25, 0.125], ["Al", "4a", 0, 0, 0], ["Sb", "4b", 0, 0, 0.5]], "relaxed_in": "r²SCAN", "starting_structure": "a calculated one from the Open Quantum Materials Database"}, "values": {"gap_slope_with_pressure_meV_per_GPa": 2.4, "gap_slope_with_log_volume_eV": -0.44, "least_direct_gap_slope_with_log_volume_eV": -0.44, "hydrostatic_bulk_modulus_GPa": 184}, "ground_state": {"method": "r²SCAN", "program": "dft", "energy_above_hull_meV_per_atom": 51, "band_gap_eV": 1.11, "band_gap_with_spin_orbit_eV": 1.05, "magnetic_order": "none"}, "notes_on_the_results": {"notes": ["With 2% less and more volume (steps of 0.02 in ln V), and the shape and atoms relaxed, the pressure changes by +3.83 and −3.52 GPa, which is a bulk modulus of 184 GPa. Each 1% of volume changes a by 0.33% and c by 0.34%.", "The r²SCAN gap changes by +8 meV when squeezed and by −10 meV when stretched, so dE/d ln V is −0.44 eV and dE/dP is 2.4 meV per GPa.", "The gap stays direct, so the least direct gap has nearly the same slope.", "A slope of under 1 eV in the volume is within the method's error, so even its sign is unsure."]}, "run_times": {"this_property": ["r²SCAN relaxation in a fixed cell, 5 runs (12 atoms, 200 k-points): from 9 s (1 step) to 18 s (3 steps) on 16 vCPUs (AMD EPYC), summing to 73 s.", "r²SCAN single point with band energies, 3 runs (12 atoms, 75 k-points, bands at 37 k-points): 22 to 23 s each on 4 vCPUs (AMD EPYC), summing to 68 s.", "Together these used 24 vCPU-minutes."]}}